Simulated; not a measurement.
{"material": "Ag₃Sn with Cu on 9 of 18 Ag sites", "family": "alloyed compounds of solder joints and wire bonds", "design": {"compound": "Ag3Sn", "pad_additive": "Cu", "pad_percent": 50, "solder_additive": "none", "solder_percent": 20}, "formula": "Ag3Cu3Sn2", "started_from": "a measured structure of the plain compound (Fairhurst and Cohen, Acta Crystallographica B, 1972; Crystallography Open Database 9011118)", "space_group_of_that_start": "Pmmn", "method": "r²SCAN, at 0 K, with the cell and atoms relaxed and without spin–orbit coupling", "check_against_measurements": {"summary": "For plain compounds the change of volume passed its check against diffraction, where differences between two missed by 1.6 percentage points (root mean square, 106 crystals), or 2.1 for those of Fe and Co (19). So did an additive's effect on it in alloys without Fe or Co, missing by 0.8 in 10 series. The heat was compared with calorimetry on 52 crystals, and on 11 additions, whose effects it missed by 3.7 kJ for each mole of atoms, against a bar of 2.5, and the energy above rivals is unchecked.", "properties": {"change of volume": {"bar": "missed, with an error in an additive's effect of 1.01 percentage points in alloys with Fe or Co, the only ones that missed, against a bar of 1 and 1.7 for predicting no change", "least_change_taken_as_resolved": "2.2 percentage points"}, "heat of reaction": {"bar": "missed, with an error in a change of 11 kJ for each mole of atoms, against a bar of 8 and 27 for predicting no change", "least_change_taken_as_resolved": "11.1 kJ/mol of atoms"}}}, "warnings": "The compound is in the lowest of the ordered structures that were tried, which isn't always the one that is known, and it may form only when hot or under pressure. Most measured compounds of Cu, Ni, Fe and Co give out more heat than is calculated, so a positive heat needn't mean that one doesn't form. The rivals are the elements and a list of binary compounds, calculated in the same way, with no solid solutions or ternary compounds. Phonons aren't tested.", "volume_change_on_forming_from_the_solid_elements_percent": -6.57, "heat_of_formation_kJ_per_mole_of_atoms": 4.25, "energy_above_its_rivals_kJ_per_mole_of_atoms": 6.75, "rivals_lowest_mixture_by_shares_of_the_atoms": {"Ag": 0.375, "Cu": 0.125, "CuSn": 0.5}, "largest_move_of_an_atom_on_relaxing_angstrom": 0.29, "largest_strain_of_the_cells_shape_percent": 0.7, "passes_the_test_of_stability": false, "test_of_stability": "On relaxing, no atom moves by over 0.6 Å and the cell's shape strains by at most 12%. The crystal also lies at most 5 kJ for each mole of atoms above its rivals, or, if the compound without additives already lies above its own rivals, at most 5 kJ more than that.", "volume_cubic_angstrom_per_atom": 16.503, "density_g_per_cm3": 9.454, "structure_before_relaxing": {"cell_angstrom": [[6.7894, 0.0, 0.0], [3.1199, 6.6684, 0.0], [0.5497, 1.518, 8.7469]], "symbols": ["Ag", "Ag", "Ag", "Cu", "Ag", "Ag", "Sn", "Sn", "Ag", "Cu", "Cu", "Cu", "Ag", "Cu", "Sn", "Sn", "Cu", "Cu", "Cu", "Ag", "Cu", "Ag", "Sn", "Sn"], "fractional_positions": [[0.88513, 0.05743, 0.94257], [0.11487, 0.44257, 0.05743], [0.30793, 0.72103, 0.02897], [0.35873, 0.44563, 0.30437], [0.4746, 0.3877, 0.8623], [0.5254, 0.1123, 0.1377], [0.72087, 0.38957, 0.11043], [0.27913, 0.11043, 0.88957], [0.5518, 0.7241, 0.2759], [0.78153, 0.10923, 0.39077], [0.9746, 0.3877, 0.3623], [0.0254, 0.1123, 0.6377], [0.14127, 0.05437, 0.19563], [0.19207, 0.77897, 0.47103], [0.38753, 0.05623, 0.44377], [0.9458, 0.7771, 0.2229], [0.21847, 0.39077, 0.60923], [0.4482, 0.7759, 0.7241], [0.64127, 0.05437, 0.69563], [0.69207, 0.77897, 0.97103], [0.80793, 0.72103, 0.52897], [0.85873, 0.44563, 0.80437], [0.0542, 0.7229, 0.7771], [0.61247, 0.44377, 0.55623]]}, "structure_after_relaxing": {"cell_angstrom": [[6.7635, -0.0354, -0.0004], [3.0733, 6.68, -0.0041], [0.5393, 1.5163, 8.7446]], "symbols": ["Ag", "Ag", "Ag", "Cu", "Ag", "Ag", "Sn", "Sn", "Ag", "Cu", "Cu", "Cu", "Ag", "Cu", "Sn", "Sn", "Cu", "Cu", "Cu", "Ag", "Cu", "Ag", "Sn", "Sn"], "fractional_positions": [[0.88422, 0.0614, 0.93429], [0.1131, 0.44018, 0.06489], [0.30622, 0.72136, 0.03076], [0.35023, 0.44283, 0.3145], [0.47022, 0.3908, 0.85393], [0.5285, 0.10999, 0.14508], [0.71897, 0.38346, 0.13303], [0.28467, 0.10964, 0.85655], [0.54496, 0.72566, 0.28811], [0.79764, 0.09104, 0.41055], [0.98051, 0.3795, 0.3771], [0.01722, 0.11657, 0.62286], [0.13338, 0.05507, 0.20866], [0.19345, 0.78308, 0.47814], [0.38669, 0.06839, 0.46198], [0.95628, 0.75977, 0.25101], [0.19151, 0.42179, 0.58488], [0.45567, 0.77296, 0.70564], [0.65995, 0.04037, 0.6866], [0.69024, 0.77898, 0.96089], [0.80026, 0.73182, 0.53282], [0.86216, 0.4513, 0.79033], [0.0619, 0.73462, 0.75874], [0.61205, 0.42943, 0.54866]]}, "additives_sites": "One ordered arrangement, the lowest that the learned potential PET-MAD found on relaxing candidates. It also gave the starting volume.", "unused_percentage": "Where the design's additive is \"none\", nothing is added, and the percentage beside it has no effect.", "run_times": ["search of arrangements with the learned potential PET-MAD (24 atoms): 171 s on 16 vCPUs (AMD EPYC).", "r²SCAN relaxation of the cell (24 atoms): 758 s on 16 vCPUs (AMD EPYC).", "r²SCAN relaxation of the cell (24 atoms): 762 s on 60 vCPUs (Intel Xeon).", "r²SCAN bands in the DFT code (24 atoms): 127 s on 60 vCPUs (Intel Xeon)."]}